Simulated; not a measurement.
{"material": "amorphous SiO₂/largely crystalline HfO₂ with an oxide layer of 50% Ba and 50% Yb", "family": "dipole layers between amorphous silica and largely crystalline hafnia", "design": {"dopant": "Ba", "codopant": "Yb", "share": 50}, "added_cations_1e14_per_cm2": {"Ba": 3.63, "Yb": 3.63}, "method": "Learned potentials made this structure. NEP89 quenched the two films, and PET-MAD relaxed them, and then, with every mass set to 25 u, melted the middle of the stack at 5000 K, held it at 3200 K for 4.5 ps, cooled it to 1400 K in 9 ps and then to 100 K, and relaxed it. r²SCAN in VASP at 420 eV (PAW, Γ point, dipole correction) then relaxed it for up to 12 steps, towards 0.12 eV/Å. Atoms tagged 0 stayed where the potentials put them, and those tagged 2 moved as one body. A threshold shift is the vacuum step of a blank, which is the same stack with a layer of HfO₂, less this stack's. The learned potential is poor for open 4f shells, so it melted Lu in place of Yb, and only the DFT relaxation tells the two apart. There Yb is trivalent, with its 4f electrons held in the core, so their levels are left out of the gap. Our DFT code has no PAW file of Eu, Gd or Yb with 4f in the core, so VASP calculated these cells. The undoped ones are our DFT code's.", "check_against_measurements": "This method missed its check: for six elements, differences between mean shifts were 0.32 V off, where 0.25 was allowed and predicting no change gives 0.44. That supports a large change's direction, and not its size. The other quantities are unchecked. No measured shift was compared for Ba. No measured shift was compared for Yb.", "limits": "There is no silicon channel, gate metal or fixed charge, and the layer was put at the interface by hand. The potentials have no explicit long-range electrostatics. PET-MAD's energies favour large dipoles more than r²SCAN's do, so it probably exaggerates differences between layers. The slab's free faces can set its gap. The melt's height is fixed by an assumed volume for each oxide, which the added thickness mostly repeats.", "note": "This is one small glass. Its step scatters from glass to glass by 0.6 to 1.2 V, depending on the layer, so only the mean of many is a prediction. A state's shares are of its weight inside VASP's PAW spheres, and another division would give other shares.", "zero_of_the_shifts": "The blank only adds HfO₂ to HfO₂, which should shift nothing, yet its vacuum step lies 0.26 ± 0.05 V from that of the stack with no layer, for an unknown cause. So the zero of these shifts is unsure by about that much, and those from the blank were mostly more negative than the measured ones.", "threshold_shift_of_all_cells_V": {"mean": -0.922, "standard_error": 0.08, "cells": 127, "mean_from_the_stack_with_no_layer": -0.654}, "left_out_of_the_mean_because": "the gap was under 0.2 eV", "r2SCAN": {"vacuum_step_hafnia_less_silica_eV": -2.842, "slab_gap_eV": 0.048, "highest_filled_state_shares": {"Si": 0.01, "O": 0.99, "Hf": 0.0, "Ba": 0.0, "Yb": 0.0}, "lowest_empty_state_shares": {"Si": 0.08, "O": 0.38, "Hf": 0.19, "Ba": 0.16, "Yb": 0.2}, "threshold_shift_V": 1.369, "largest_force_left_eV_per_angstrom": 0.692, "dopants": {"Ba": {"effective_coordination_number": 5.27, "oxygen_bond_angstrom": 2.711, "share_of_its_oxygens_on_Si": 0.44, "share_of_its_oxygens_on_Hf": 0.56}, "Yb": {"effective_coordination_number": 5.07, "oxygen_bond_angstrom": 2.191, "share_of_its_oxygens_on_Si": 0.44, "share_of_its_oxygens_on_Hf": 0.56}}, "Si_O_Si_bridges": 44, "oxygens_on_one_Si": 8, "O_O_bonds": 0}, "structure_from_the_learned_potentials": {"cell_angstrom": [10.5, 10.5, 29.0], "elements": "Si Si O O O O O Si O O Si O O O Si O O O Si O O Si Si O O O O Si O O O O Si O Si O Si O Si O O O O O Si O Si Si Si O O Si Si O O O O O O Si O O O O O Si O Si Si O Si O O O O Hf O Hf Hf Hf O O O O O O Hf Hf Hf O O O Hf Hf Hf O O O O O Hf O O O O Hf Hf O O Hf O Hf O O O Hf Hf O O O Hf Hf O O Hf O Hf Hf O Hf O Hf O O O O O O O O O O O O O O O O O Ba Yb Ba O O O Ba Yb O O Yb Yb Ba", "tags": "000111010100000011001001000110110001111011011111100000000101101100010110222122122112112112122112112122221111222212121212121111222122111111112222111111111111111111", "positions_angstrom": [[7.484, 8.54, 6.095], [7.099, 0.85, 6.084], [1.597, 6.34, 5.753], [5.6, 0.08, 11.779], [5.072, 4.776, 11.853], [8.264, 0.47, 11.418], [4.735, 9.194, 8.762], [1.792, 9.212, 11.54], [6.748, 2.186, 5.217], [0.381, 10.131, 11.448], [2.865, 2.581, 6.22], [6.34, 3.605, 7.328], [8.898, 7.745, 6.142], [1.711, 3.65, 5.783], [1.023, 4.974, 6.394], [5.766, 0.5, 6.983], [2.51, 5.477, 12.504], [7.643, 4.805, 12.132], [5.43, 6.338, 5.858], [4.28, 2.982, 5.58], [6.476, 2.528, 11.201], [6.027, 9.98, 8.234], [9.657, 0.68, 7.914], [9.266, 2.986, 11.231], [5.428, 6.012, 7.474], [2.886, 7.628, 7.71], [1.308, 4.886, 7.996], [4.045, 5.318, 13.017], [1.358, 6.32, 10.27], [9.919, 5.189, 6.202], [6.599, 0.408, 9.442], [8.682, 2.388, 16.419], [6.574, 5.019, 8.11], [10.076, 2.051, 8.708], [5.82, 3.424, 5.787], [1.148, 2.59, 10.908], [6.75, 0.934, 10.943], [4.617, 6.668, 13.683], [1.237, 6.255, 11.866], [6.456, 7.503, 5.429], [1.816, 2.792, 14.039], [10.032, 4.59, 9.642], [7.07, 8.876, 7.643], [3.838, 2.077, 15.762], [6.413, 4.162, 11.175], [6.507, 4.776, 9.705], [9.215, 4.261, 12.27], [4.376, 0.183, 12.908], [9.324, 9.813, 10.742], [3.097, 2.569, 7.819], [2.08, 8.963, 5.623], [1.762, 10.338, 6.454], [2.645, 7.499, 6.105], [8.332, 1.097, 7.103], [2.472, 10.2, 7.898], [7.482, 9.965, 5.283], [10.321, 6.966, 8.153], [2.47, 8.846, 10.124], [4.007, 6.961, 5.416], [0.496, 5.755, 9.036], [2.936, 10.028, 12.396], [2.395, 1.121, 5.699], [9.465, 10.094, 9.145], [4.106, 4.146, 14.167], [0.201, 0.15, 6.783], [9.241, 6.435, 7.032], [7.943, 5.784, 7.723], [10.418, 3.004, 9.978], [3.154, 8.936, 8.631], [8.751, 8.427, 11.233], [3.384, 2.66, 14.325], [5.884, 4.93, 5.131], [5.602, 4.139, 21.853], [5.604, 7.639, 21.846], [8.129, 0.646, 22.047], [10.428, 7.617, 19.764], [8.126, 7.644, 22.044], [4.345, 0.639, 23.43], [5.291, 0.566, 19.684], [9.595, 4.141, 23.442], [2.875, 7.636, 22.037], [1.391, 9.489, 20.15], [4.234, 9.372, 19.946], [0.355, 0.652, 21.849], [1.284, 4.006, 18.175], [9.434, 5.972, 20.252], [4.347, 4.137, 23.436], [8.129, 2.663, 18.446], [9.836, 0.764, 16.412], [5.635, 2.391, 23.81], [3.905, 7.132, 18.6], [0.351, 4.139, 21.859], [9.595, 7.642, 23.431], [7.649, 6.003, 17.577], [10.448, 4.353, 19.808], [3.196, 2.385, 23.865], [6.753, 9.432, 20.164], [9.527, 2.54, 19.954], [0.387, 9.394, 23.793], [6.288, 0.286, 17.89], [1.764, 9.39, 22.326], [0.353, 7.638, 21.848], [2.879, 0.642, 22.04], [3.196, 9.387, 23.851], [6.592, 3.972, 17.981], [0.014, 0.644, 19.759], [5.478, 3.994, 19.688], [2.451, 5.971, 16.271], [8.446, 5.897, 23.863], [9.599, 0.643, 23.433], [5.606, 0.649, 21.851], [1.759, 2.389, 22.339], [6.059, 5.987, 16.291], [5.635, 9.39, 23.797], [1.523, 5.847, 20.156], [7.011, 5.892, 22.335], [2.71, 2.446, 18.63], [8.127, 4.142, 22.056], [3.804, 4.283, 18.562], [3.197, 5.892, 23.861], [5.47, 7.739, 19.742], [7.014, 9.394, 22.334], [1.557, 2.217, 20.188], [10.322, 5.514, 12.309], [7.96, 9.344, 18.362], [6.772, 2.353, 20.066], [4.344, 7.636, 23.425], [1.759, 5.886, 22.338], [8.448, 9.393, 23.862], [2.435, 5.81, 18.272], [0.386, 5.894, 23.81], [7.011, 2.393, 22.341], [4.246, 2.324, 19.985], [6.553, 7.845, 18.063], [3.672, 0.694, 18.176], [9.395, 9.362, 19.869], [6.331, 5.857, 20.046], [9.025, 7.518, 18.125], [9.077, 4.441, 18.224], [0.03, 0.648, 14.609], [8.447, 2.392, 23.869], [5.635, 5.891, 23.802], [0.387, 2.389, 23.812], [2.876, 4.138, 22.053], [1.342, 7.831, 12.346], [4.106, 1.755, 13.155], [3.678, 8.938, 16.49], [8.879, 0.738, 18.423], [0.924, 0.865, 17.841], [6.864, 3.944, 15.018], [4.281, 6.99, 15.864], [0.256, 4.166, 15.768], [1.209, 7.573, 18.15], [8.773, 9.605, 16.42], [5.029, 9.968, 14.191], [10.424, 7.751, 15.846], [2.731, 9.181, 18.467], [8.704, 5.842, 15.889], [9.431, 3.452, 13.645], [0.354, 1.818, 12.815], [4.762, 0.194, 16.302], [6.783, 8.126, 12.664]]}, "structure_after_r2SCAN": {"cell_angstrom": [10.5, 10.5, 29.0], "elements": "Si Si O O O O O Si O O Si O O O Si O O O Si O O Si Si O O O O Si O O O O Si O Si O Si O Si O O O O O Si O Si Si Si O O Si Si O O O O O O Si O O O O O Si O Si Si O Si O O O O Hf O Hf Hf Hf O O O O O O Hf Hf Hf O O O Hf Hf Hf O O O O O Hf O O O O Hf Hf O O Hf O Hf O O O Hf Hf O O O Hf Hf O O Hf O Hf Hf O Hf O Hf O O O O O O O O O O O O O O O O O Ba Yb Ba O O O Ba Yb O O Yb Yb Ba", "tags": "000111010100000011001001000110110001111011011111100000000101101100010110222122122112112112122112112122221111222212121212121111222122111111112222111111111111111111", "positions_angstrom": [[7.484, 8.54, 6.095], [7.099, 0.85, 6.084], [1.597, 6.34, 5.753], [5.583, 0.059, 11.757], [4.974, 4.597, 11.837], [8.298, 0.443, 11.431], [4.735, 9.194, 8.762], [1.77, 9.126, 11.518], [6.748, 2.186, 5.217], [0.363, 10.03, 11.384], [2.865, 2.581, 6.22], [6.34, 3.605, 7.328], [8.898, 7.745, 6.142], [1.711, 3.65, 5.783], [1.023, 4.974, 6.394], [5.766, 0.5, 6.983], [2.389, 5.353, 12.441], [7.55, 4.761, 12.091], [5.43, 6.338, 5.858], [4.28, 2.982, 5.58], [6.458, 2.468, 11.195], [6.027, 9.98, 8.234], [9.657, 0.68, 7.914], [9.158, 2.99, 11.062], [5.428, 6.012, 7.474], [2.886, 7.628, 7.71], [1.308, 4.886, 7.996], [3.91, 5.153, 12.957], [1.292, 6.346, 10.276], [9.919, 5.189, 6.202], [6.658, 0.345, 9.451], [8.463, 2.095, 16.054], [6.574, 5.019, 8.11], [10.076, 2.051, 8.708], [5.82, 3.424, 5.787], [1.08, 2.602, 10.908], [6.768, 0.884, 10.942], [4.504, 6.513, 13.565], [1.145, 6.197, 11.853], [6.456, 7.503, 5.429], [1.636, 2.538, 13.89], [10.017, 4.622, 9.623], [7.07, 8.876, 7.643], [3.405, 2.059, 15.907], [6.338, 4.089, 11.127], [6.48, 4.792, 9.708], [9.116, 4.196, 12.171], [4.377, 0.009, 12.889], [9.294, 9.749, 10.707], [3.097, 2.569, 7.819], [2.08, 8.963, 5.623], [1.762, 10.338, 6.454], [2.645, 7.499, 6.105], [8.332, 1.097, 7.103], [2.472, 10.2, 7.898], [7.482, 9.965, 5.283], [10.321, 6.966, 8.153], [2.493, 8.766, 10.13], [4.007, 6.961, 5.416], [0.499, 5.763, 9.013], [2.908, 9.947, 12.381], [2.395, 1.121, 5.699], [9.452, 10.083, 9.132], [3.899, 3.982, 14.109], [0.201, 0.15, 6.783], [9.241, 6.435, 7.032], [7.943, 5.784, 7.723], [10.41, 3.035, 9.917], [3.154, 8.936, 8.631], [8.715, 8.368, 11.206], [3.156, 2.53, 14.359], [5.884, 4.93, 5.131], [5.386, 3.877, 21.401], [5.388, 7.378, 21.394], [7.914, 0.384, 21.595], [10.196, 7.335, 19.348], [7.911, 7.382, 21.592], [4.13, 0.378, 22.978], [5.071, 0.292, 19.296], [9.379, 3.88, 22.99], [2.66, 7.374, 21.585], [1.18, 9.237, 19.762], [4.076, 9.068, 19.571], [0.139, 0.39, 21.397], [1.107, 3.78, 17.803], [9.226, 5.682, 19.816], [4.131, 3.876, 22.984], [7.916, 2.354, 18.066], [9.64, 0.5, 16.048], [5.42, 2.13, 23.358], [3.729, 6.862, 18.206], [0.135, 3.878, 21.407], [9.38, 7.381, 22.979], [7.511, 5.736, 17.192], [10.246, 4.059, 19.382], [2.98, 2.124, 23.413], [6.574, 9.163, 19.736], [9.331, 2.262, 19.538], [0.171, 9.132, 23.341], [6.082, 0.109, 17.51], [1.548, 9.128, 21.874], [0.138, 7.376, 21.396], [2.664, 0.381, 21.588], [2.981, 9.126, 23.399], [6.388, 3.624, 17.58], [-0.179, 0.378, 19.336], [5.3, 3.728, 19.261], [2.327, 5.801, 15.936], [8.23, 5.636, 23.412], [9.383, 0.382, 22.981], [5.39, 0.388, 21.399], [1.544, 2.128, 21.887], [5.936, 5.634, 15.98], [5.419, 9.129, 23.346], [1.305, 5.607, 19.758], [6.796, 5.63, 21.883], [2.574, 2.213, 18.181], [7.911, 3.881, 21.604], [3.614, 4.08, 18.231], [2.981, 5.631, 23.409], [5.312, 7.475, 19.302], [6.798, 9.132, 21.882], [1.374, 1.983, 19.745], [10.225, 5.456, 12.327], [7.776, 9.08, 17.952], [6.586, 2.087, 19.695], [4.128, 7.375, 22.973], [1.543, 5.625, 21.886], [8.232, 9.131, 23.41], [2.239, 5.556, 17.9], [0.17, 5.632, 23.358], [6.796, 2.132, 21.889], [4.085, 2.08, 19.532], [6.319, 7.639, 17.585], [3.443, 0.374, 17.918], [9.208, 9.1, 19.455], [6.169, 5.602, 19.605], [8.799, 7.275, 17.76], [8.863, 4.145, 17.813], [-0.136, 0.309, 14.284], [8.232, 2.13, 23.417], [5.419, 5.629, 23.35], [0.172, 2.128, 23.36], [2.66, 3.877, 21.601], [1.287, 7.769, 12.373], [4.136, 1.52, 13.472], [3.446, 8.779, 16.181], [8.669, 0.456, 18.041], [0.708, 0.589, 17.446], [6.695, 3.607, 14.707], [4.22, 6.821, 15.72], [0.061, 4.034, 15.492], [0.993, 7.303, 17.764], [8.606, 9.333, 16.05], [5.052, 9.647, 14.069], [10.345, 7.59, 15.37], [2.531, 8.885, 18.139], [8.571, 5.672, 15.534], [9.265, 3.254, 13.475], [0.153, 1.654, 12.611], [4.485, 0.062, 16.026], [6.6, 7.88, 12.387]]}, "run_times": ["melt and quench of 2 cells with the learned potential PET-MAD, 64 runs (162 atoms): 2,030 to 5,521 s each on 4 vCPUs (AMD EPYC, Intel Xeon).", "r²SCAN relaxation in VASP, 128 runs (162 atoms): 865 to 6,816 s each on 16 vCPUs (AMD EPYC, Intel Xeon).", "HSE06 single point in VASP, 4 runs (162 atoms): 1,138 to 2,024 s each on 16 vCPUs (AMD EPYC, Intel Xeon)."]}